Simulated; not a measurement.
{"formula": "Ca2AgBiS4", "space_group": "Fmm2", "property": "Pockels effect", "method": {"name": "r²SCAN perturbation theory for χ⁽²⁾, the Raman tensors, the Born charges and the vibrations at Γ, in a clamped cell at 0 K and at low optical frequency", "program": "The DFT code, with our own scripts for combining those by Veithen, Gonze and Ghosez's formula", "known_error": "In our tests on three crystals whose gaps in r²SCAN are under 1.5 eV, CdSe's r was 0.9 times the measured one, GaAs's 1.4 times, and CuCl's had the wrong sign."}, "notes": ["r is in Voigt's notation, with x, y and z along a, b and c. Symmetry gives the entries that aren't listed, and all change sign in the inverted crystal.", "Each largest value is over all polarisations of the light and directions of the field. The field's sense, which isn't given, is the one that makes r positive, and its parts' signs follow that.", "A field E changes the refractive index n by −n³rE/2.", "A direction in square brackets is a lattice vector's.", "If spin–orbit coupling, which this response leaves out, makes the real gap narrower than r²SCAN's is without it, the electrons' response is probably larger, and if it closes or inverts the gap these values don't hold.", "Where a cation has a lone pair, as Pb, Bi and Sn can, r²SCAN can greatly overstate the polar distortion, as it did in PbTiO₃ and Sn₂P₂S₆.", "The tests that give the known error had no compound of Bi.", "The remaining notes are on the crystal's structure and ground state.", "The ground state's two gaps alone don't show whether spin–orbit coupling has inverted the bands.", "r²SCAN puts Cu's and Ag's filled d levels too high, so such a compound's gap is typically 0.6 to 1.1 eV too narrow, and can close.", "With spin–orbit coupling a gap in r²SCAN is usually too narrow, unless the bands are inverted, so it needn't be nearer the real one than the gap without."], "structure": {"cell": {"a": 8.003, "b": 11.466, "c": 8.03}, "sites": [["Ag", "4a", 0, 0, 0], ["Ca", "8b", 0.25, 0.25, 0.2178], ["Bi", "4a", 0, 0, 0.4846], ["S", "8c", 0, 0.2459, 0.4687], ["S", "8d", 0.2394, 0, 0.7117]], "relaxed_in": "r²SCAN", "starting_structure": "a calculated one from the Alexandria database"}, "values": {"largest_r_pm_per_V": 63.8, "largest_n3r_pm_per_V": 1904, "largest_n3r_over_the_permittivity_along_the_field_pm_per_V": 58.1, "of_the_largest_r": {"light_polarised": "along [101]", "field": "at θ = 56° from z and φ = 0° from x", "electrons_part_pm_per_V": 5.46, "ions_part_pm_per_V": 58.3, "clamped_permittivity_along_the_field": 35.8, "vibrations_that_give_most": [{"frequency_cm-1": 135, "part_pm_per_V": 19.8, "kinetic_energy": "86% on S"}, {"frequency_cm-1": 143, "part_pm_per_V": 8.67, "kinetic_energy": "89% on S"}, {"frequency_cm-1": 75, "part_pm_per_V": 6.76, "kinetic_energy": "47% on Bi, 31% on Ca and 21% on S"}]}, "of_the_largest_n3r_over_the_permittivity": {"light_polarised": "along [101]", "field": "at θ = 33° from z and φ = 0° from x", "refractive_index": 3.1, "r_pm_per_V": 58.5, "electrons_part_pm_per_V": 4.43, "ions_part_pm_per_V": 54.0, "clamped_permittivity_along_the_field": 30.0, "vibrations_that_give_most": [{"frequency_cm-1": 143, "part_pm_per_V": 13.1, "kinetic_energy": "89% on S"}, {"frequency_cm-1": 135, "part_pm_per_V": 12.9, "kinetic_energy": "86% on S"}]}, "r_pm_per_V": {"r51": 52.9, "r33": 38.1, "r13": 33.0, "r23": 4.02, "r42": 1.83}, "electrons_parts_pm_per_V": {"r51": 5.34, "r33": -1.18, "r13": 4.89, "r23": 0.72, "r42": 0.64}, "ions_parts_pm_per_V": {"r51": 47.6, "r33": 39.3, "r13": 28.1, "r23": 3.3, "r42": 1.19}, "refractive_indices_for_light_polarised": {"along a": 3.171, "along b": 2.853, "along c": 3.035}}, "ground_state": {"method": "r²SCAN", "program": "dft", "energy_above_hull_meV_per_atom": 13, "magnetic_order": "none"}, "notes_on_the_results": {"notes": ["The electrons' response keeps r²SCAN's own gap, which is about 0.9 eV on its k-mesh, though a mesh can miss the band edges. The cell is clamped, as above its acoustic resonances, so the part that a piezoelectric strain adds is left out.", "The product n³r is largest for about the same light and field as r."]}, "run_times": {"this_property": ["r²SCAN DFPT Raman tensors and χ⁽²⁾ with their ground state (8 atoms, 4×4×4 k-mesh, 11×11×11 k-mesh for the density and further k-points of its own for the field's response): 26 min on 16 vCPUs (Intel Xeon).", "r²SCAN DFPT Γ-point phonons, permittivity and Born charges with their ground state (8 atoms, 128 k-points, 9×9×9 k-mesh for the density and further k-points of its own for the field's response): 2.1 min on 16 vCPUs (AMD EPYC).", "r²SCAN DFPT Γ-point phonons with their ground state (8 atoms, 432 k-points): 50 s on 16 vCPUs (AMD EPYC).", "Together these used 7.7 vCPU-hours."]}}